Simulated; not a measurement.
{"formula": "Lu2Ru1.75Sn0.25O7", "space_group": "Fd-3m", "property": "random alloy", "of": {"alloy": "Lu2(Ru1-xSnx)2O7", "x": 0.125}, "method": {"name": "r²SCAN on a special quasirandom cell of 88 atoms, at 0 K and without the entropy of mixing; the gap is HSE06's without spin–orbit coupling, from that cell's highest filled level to its lowest empty one", "program": "The DFT code, and icet 4.0 for the arrangement", "known_error": "In our one test on a magnet of a 4d or 5d metal HSE06's gap was about 2 eV wider than the measured one, and in 44 magnetic insulators of 3d metals it missed by 0.7 eV on average."}, "notes": ["The gap is that of one small arrangement, whose outermost levels may lie on a few atoms, so it can differ in a larger cell.", "In our tests two codes' mixing energies differed by up to 1.3 meV per atom, which here would be 0.07 eV in the interaction parameter.", "Without a U, r²SCAN's gap in a compound with moments on an open d shell can be several times too narrow, or missing.", "HSE06 can hold up the moments of an open d shell, and open a false gap in a compound that is really a metal, or make a real gap far too wide.", "r²SCAN can choose the wrong magnetic order for an end member, or give one to a crystal that really has none.", "Spin–orbit coupling is left out, though it is strong on Ru, and can change or remove the moments, and with them the order and any gap.", "The cell holds only 2 Sn atoms, so it is a rough stand-in for a random alloy.", "The distances are means over each shared site's 6 nearest atoms."], "values": {"band_gap_eV": 1.71, "mixing_energy_meV_per_atom": 3.8, "interaction_parameter_eV_per_shared_site": 0.192, "formation_energy_eV_per_atom": -2.464, "net_spin_moment_μB_per_atom": 0.0, "mean_sizes_of_spin_moments_in_atomic_spheres_μB": {"Ru": 1.18}, "density_g_per_cm3": 8.66, "volume_Å3_per_atom": 11.65, "volume_above_vegards_law_percent": 0.0, "mean_nearest_neighbour_distances_Å": {"Ru–O": 1.99, "Sn–O": 2.04}}, "structure": {"origin_choice": 2, "cell": {"a": 10.082}, "sites": [["Lu", "16c", 0, 0, 0], [{"Ru": 0.875, "Sn": 0.125}, "16d", 0.5, 0.5, 0.5], ["O", "8a", 0.125, 0.125, 0.125], ["O", "48f", 0.4108, 0.125, 0.125]], "relaxed_in": "r²SCAN", "starting_structure": "one between the relaxed Lu2Ru2O7 and Lu2Sn2O7, both begun in the structure of Lu2Ru2O7, which is a calculated one from the Materials Project"}, "ground_state": {"method": "r²SCAN", "program": "dft", "energy_above_hull_meV_per_atom": 4}, "notes_on_the_results": {"notes": ["The cell's spins were started in the antiferromagnetic order that was found for Lu2Ru2O7. No other start was tried, so a lower state may exist, and a real alloy's spins may be disordered. The mixing energy is taken from each end member's own lowest state, which for Lu2Sn2O7 has no moments.", "The structure is the supercell's average, in Lu2Ru2O7's symmetry, and the atoms lie up to 0.06 Å from its sites. A learned potential took the relaxation's first steps, and DFT finished it.", "The formation energy is relative to hcp Lu (ferromagnetic in r²SCAN, unlike the real metal; the moments lower that metal by about 25 meV per Lu atom), hcp Ru, grey Sn and O₂ molecules."]}, "run_times": {"this_property": ["r²SCAN single point, 4 runs (22 atoms): from 10 s (5×5×5 k-mesh, light settings) to 20 s (128 k-points, spin-polarised, light settings) on 4 vCPUs (AMD EPYC), summing to 62 s.", "r²SCAN single point, 10 runs (spin-polarised): from 8 s (22 atoms, 5×5×5 k-mesh, light settings) to 67 s (44 atoms, 245 k-points) on 16 vCPUs (AMD EPYC), summing to 4.5 min.", "r²SCAN relaxation, 3 runs (spin-polarised): from 13 s (22 atoms, 6×6×6 k-mesh, 5 steps) to 1.7 min (44 atoms, 72 k-points, 6 steps) on 16 vCPUs (AMD EPYC), summing to 3.1 min.", "r²SCAN single point with band energies, 2 runs (44 atoms, 72 k-points, spin-polarised): 51 s (bands at 8 k-points) and 97 s (bands at 48 k-points) on 16 vCPUs (AMD EPYC).", "The learned potential PET-MAD, first guess at the structure, which DFT may not use (22 atoms): 9 s on 4 vCPUs (AMD EPYC).", "r²SCAN single point, 2 runs (22 atoms): 19 s (5×5×5 k-mesh) and 34 s (4×4×4 k-mesh, spin-polarised) on 4 vCPUs (Intel Xeon).", "r²SCAN single point (88 atoms, 45 k-points, spin-polarised): 8.3 min on 16 vCPUs (Intel Xeon).", "r²SCAN relaxation (22 atoms, 4×4×4 k-mesh, 4 steps): 36 s on 4 vCPUs (Intel Xeon).", "r²SCAN relaxation (88 atoms, 3×3×3 k-mesh, spin-polarised, 5 steps): 3.6 min on 16 vCPUs (AMD EPYC).", "r²SCAN single point with band energies, 2 runs (22 atoms, 4×4×4 k-mesh): 17 s (bands at 2 k-points) and 22 s (bands at 20 k-points) on 4 vCPUs (Intel Xeon).", "r²SCAN single point with band energies, 3 runs (88 atoms, 45 k-points, spin-polarised): from 11 min (bands at 29 k-points) to 20 min (bands at 63 k-points) on 16 vCPUs (Intel Xeon), summing to 50 min.", "The learned potential PET-OMat, relaxations of the shaken end members, with the choice of their supercell (88 atoms): 24 s on 4 vCPUs (Intel Xeon).", "icet and the learned potential PET-OMat, search for a special quasirandom structure, and its relaxation to start DFT from (88 atoms): 26 s on 4 vCPUs (Intel Xeon).", "HSE06 single point with band energies (88 atoms, 8 k-points, bands at 1 k-point, spin-polarised): 9.9 min on 32 vCPUs (Intel Xeon).", "Together these used 25 vCPU-hours.", "Its runs, timed or not, include those on its pure end members."]}}